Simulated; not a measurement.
{"formula": "V4Mn3Ni", "space_group": "Pmmm", "property": "optical response and colour of a metal", "method": {"name": "r²SCAN", "program": "dft", "known_error": "In our tests on 21 metals, its reflectance near 633 nm missed the measured one by 4 percentage points in the median, but by 19 to 28 in copper, TiN and AuAl₂, and in an earlier test by 38 in VN."}, "notes": ["The spectrum is that of independent particles, without local fields or spin–orbit coupling. The free electrons' damping isn't calculated, but taken as 0.1 eV. The transitions between bands are smeared by 0.1 eV, and their lifetimes, which would smooth peaks and dips, are left out.", "A reflectance is a flat surface's at normal incidence, and the colour is that of its mirror reflection in daylight. They and ε are means over polarisations. The film is free-standing and has that mean ε, and the sunlight is AM1.5G. The sphere is far smaller than the wavelength, and a value for a range is a mean over photon energy. The dip is the lowest clear local minimum from 390 to 750 nm, and its place is only rough.", "These are the figures of the magnetic order that is given, and can change much with that order. The plasma energy and colour can be far off if the moments are false.", "The lowest plasmon is taken as the first energy at which ε₁ rises through zero with an ε₂ under 2, or under 5 if that zero is sharp. The strongest peak of energy loss can lie far higher. Over 8 eV ε₁ often grazes zero, so the plasmon can be many eV wide, and another zero could have counted. Its energy hasn't been tested against measurement.", "The remaining notes are on the crystal's structure and ground state.", "r²SCAN can give a metal moments that are too large, or that the real one lacks, and can choose the wrong order.", "r²SCAN's large moments on V made several metals' volumes over 5% too large in our tests."], "structure": {"cell": {"a": 2.997, "b": 4.164, "c": 8.325}, "sites": [["V", "1a", 0, 0, 0], ["V", "1c", 0, 0, 0.5], ["V", "2r", 0, 0.5, 0.2545], ["Mn", "1f", 0.5, 0.5, 0], ["Mn", "2s", 0.5, 0, 0.2534], ["Ni", "1h", 0.5, 0.5, 0.5]], "relaxed_in": "r²SCAN", "starting_structure": "a calculated one from the Alexandria database"}, "values": {"unscreened_plasma_energy_of_free_electrons_eV": 4.4, "least_unscreened_plasma_energy_over_polarisations_eV": 4.05, "polarisation_of_plasmon_and_onset": "along a", "lowest_plasmon_eV": 15.39, "interband_onset_eV": null, "reflectance_percent": {"450 nm": 50, "550 nm": 49, "633 nm": 51, "650 nm": 52}, "permittivity_at_633_nm": {"ε1": 3.3, "ε2": 20}, "dip_in_reflectance": {"wavelength_nm": 510, "reflectance_percent": 48}, "interband_ε2": {"0.5 eV": 57, "0.75 eV": 28, "1 eV": 21, "1.25 eV": 24, "1.5 eV": 24, "2 eV": 19, "3 eV": 21, "5 eV": 10}, "colour_CIELAB": {"L*": 75, "a*": 2, "b*": -1, "C*": 2}, "sunlight_absorbed_by_an_opaque_piece_percent": 44, "daylight_through_a_10_nm_film_percent": 23, "width_of_hyperbolic_range_eV": 0.0, "absorption_of_a_small_sphere_in_water_um2_per_um3": {"400 to 700 nm": 11, "700 to 1350 nm": 5.6}, "mean_interband_ε2_from_800_to_2500_nm": 28}, "ground_state": {"method": "r²SCAN", "program": "dft", "energy_above_hull_meV_per_atom": 56, "magnetic_order": "ferrimagnetic"}, "notes_on_the_results": {"notes": ["The free electrons' plasma energy is 4.40 eV (4.8 along a, 4.4 along b and 4.1 along c). The plasmon is given for light polarised along a, where the crystal conducts best. That polarisation's ε₁ first rises through zero at 1.12 eV, but with an ε₂ of 20 that is too damped to count as a plasmon. The lowest zero that is sharp, or has little loss, is the plasmon at 15.39 eV.", "Up to 8 eV, the mean ε₂ of the transitions between bands has a local peak of 4.6 at 7.3 eV. For light polarised along a, the ε₂ of the transitions between bands is already over 1 at 0.3 eV, the lowest energy that is looked at, so no onset is given. A clear window, in which it stays under 1 just above the plasmon, is looked for only where the plasmon lies under 5 eV.", "At 633 nm, depending on the polarisation, it reflects 48% along a, 53% along b and 54% along c, a contrast of 5 points by the unrounded values.", "The absorption of a small sphere of it in water has no strong, clear peak between 0.5 and 5 eV, but rises to 45 μm² per μm³ by 5 eV. The sphere's plasmon needs ε₁ near −3.5 and a small ε₂.", "From 1.08 eV to 1.14 eV, ε₁ is negative for one polarisation and positive for another, and that is the widest of several such stretches. But to count as hyperbolic it has to be larger in size than ε₂ in both, and no such range is 0.05 eV wide. Within that stretch it comes nearest at 1.11 eV, where ε is −0.50 + 20i along a, 1.4 + 25i along b and −1.3 + 24i along c."]}, "run_times": {"this_property": ["r²SCAN single point with independent-particle optics (8 atoms, 800 k-points, 400-point k-mesh for the optics, 135 bands, k·p interpolation between the k-points, spin-polarised): 77 s on 16 vCPUs (Intel Xeon)."]}}